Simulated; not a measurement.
{"film": "amorphous In–Ga–Zn oxide (In:Ga:Zn = 1:4:1)", "defect": "one added H", "series": "Added H atoms in amorphous In–Ga–Zn oxide (In:Ga:Zn = 1:4:1), from site to site", "method": "Plane-wave PAW DFT in our DFT code, at the one k-point (¼, ¼, ¼) and at the film's own fixed lattice. r²SCAN found the structures, with the middle of a smooth cutoff at 330 eV in the searches and then at 540 eV. HSE06, DD-PBE0 and HISS are single points at those structures, at 510 eV. DD-PBE0 has 1/ε∞ = 0.294 of exact exchange, by the film's calculated ε∞, and HISS is a double range-separated hybrid. An even number of electrons was relaxed without spin, and then tested for a lower magnetic state in r²SCAN, but in the hybrids only at saddles with a narrow gap. \"HSE06, relaxed\" is no single point, but has each structure converged again in HSE06. At each charge DFT relaxed starting structures about the site, and for a full shell that stayed there a learned potential proposed more. The lowest form at the site was taken, which needn't be the lowest in the cell. Where hops were searched, it then settled, step by step, into any lower minimum that it reaches with its electrons kept, either over less than 0.2 eV or, if that minimum is no hop away, by a way no higher than its lowest hop. Values are for the settled form unless they say otherwise. H was searched throughout one sphere, of radius 3.5 Å about an O, so its forms lie at different places. At +1 it's a hydroxyl. At −1 it was searched as H⁻ on metal, and separately as a hydroxyl beside two electrons that metals trap within 4.2 Å of the H, and a level takes the lower of those in each method unless it says otherwise. That second search mostly began by drawing two metals together as the O between them made way. It had no learned potential, hops or settling, so how fast its form arises is unknown, and charge 0 wasn't started from it. A hop moves an O or H by over 1.5 Å to another site, or changes what an H is bonded to. It keeps any trapped electrons at every minimum and saddle on its way, and in r²SCAN has a barrier back of at least 0.15 eV. Its barrier is r²SCAN's highest saddle over the start, with no zero-point energy or correction for images. Where it has several, those within 0.1 eV of that one were tested too, and some lower ones, as where its prefactor is large. Its rate adds the waiting time over any of them that lengthens the wait by a quarter or more in some method. An untested one may still be the slowest. A rate is along that one way, and counts no time in any minimum but the start. A hop's end may fall further. A single hop may be undone, so these aren't the activation energies of diffusion. Climbing-image nudged elastic bands (NEBs) ran towards the likeliest neighbouring minima. A saddle was sought at each hump, and any that converged was relaxed down both sides, until saddles, or NEBs with no hump, joined the two ends, or a few rounds had run. The lowest hops found are given, with each sort of end in turn. Rates are from harmonic transition-state theory with quantum modes and no thermal expansion, times Skodje and Truhlar's tunnelling factor for a parabolic barrier. A prefactor is one saddle's rate divided by exp(−barrier/kT), so it includes the zero-point energy, which the barrier leaves out. Every method's rate has r²SCAN's prefactor, in which any other mode within 15 cm⁻¹ of zero counts as 15. The modes are the whole cell's, at the lower cutoff. Structures and charges are r²SCAN's. In, Ga and Zn count as bonded to O within 2.65, 2.35 and 2.5 Å, and to H within 2.45, 2.2 and 2.25. A bond to O is broken or made if it passes that by 0.15 Å on both sides. Coordinates are in Å from the O, the vacant site, the H or the middle of two H.", "film's_making": "The film is modelled by 8 cubic, periodic and stoichiometric cells of 174 atoms, with no surface and no hydrogen of their own. A learned potential cooled each from a melt, at 10 K/ps from 1,900 to 700 K, at no pressure. r²SCAN relaxed the cells to zero pressure, though a cube keeps a shear stress of about 1 GPa, and aged them: it put a vacancy (neutral, and +2) or a proton at each O, or a hydride beside each metal atom, relaxed, undid that and relaxed again, and kept any form that was over 0.04 eV lower with no O–O or metal–metal bond. A wider search can still find lower ones. A sputtered or ALD film isn't made so, and its structure may differ.", "known_errors": "At 34 sites r²SCAN's search was repeated with twice the effort and another seed. Of their 50 lowest barriers, 37 stayed within 0.05 eV. The rest moved by a median of 24%, and three several-fold, mostly as the defect began in another form. At the full cutoff and with opposite finite differences, 12 hops' r²SCAN prefactors moved by 0.08 of a decade (root mean square; 20%), but the harmonic approximation itself wasn't tested. Converged again in cells eight times as large, in r²SCAN at the lower cutoff, 61 barriers moved by 0.10 eV (root mean square; 12% of their mean), and most where the defect rearranges the film widely. Nine more had saddles whose filled level lay over r²SCAN's conduction edge or within 0.3 eV of it, and at least four of those ionised. Even with their electrons kept at the defect, the nine fell by 25% on average (17% in HSE06 at those structures), and two by over 75%. At the same structures, 31 r²SCAN barriers differed in VASP by 0.05 eV (root mean square; 6%). Against the RPA at the same structures, 36 barriers of defects with H were on average 12% lower in r²SCAN, and 7 to 8% in HSE06 and DD-PBE0, while HISS's scattered by 12%. For 24 of bare vacancies, the root mean square difference was 5% in HSE06 and DD-PBE0, 10% in r²SCAN and 14% in HISS. ", "lab_check": "We found no measurement of single hops in a film, or of H⁻'s, so only H⁺'s long-range diffusion was tested. For H⁺ in crystalline In₂O₃, HSE06's diffusivity at 450 °C was 6 times the measured one, within our bar of 30 times, but its activation energy was 44% (0.21 eV) too high, which misses our bar of 25%. In amorphous InGaZnO₄, HSE06's diffusivity (a geometric mean of eight cells) was off from four measured ones by a factor of 12 (from the logarithms' root mean square), within the bar of 30, being about 12 times too low at 100 °C and 19 times too high at 400. Its activation energy was 54% (0.44 eV) over the slope through those four, which misses the bar of 25%, and the other methods' were 46 to 68% over. The search was widened after the first comparison, in which HSE06 had a factor of 14 and 61%. The four are from one study, by way of a later paper's figure, of films rich in H whose ratio we took to be 1:1:1, and don't lie on one line: deuterium's slope up to 200 °C is 0.89 eV, and H's from 300 °C is 1.29. In crystalline ZnO, where we set no bar as measured slopes disagree, HSE06's diffusivity at 300 °C was about 85 times two measured ones, which traps may lower. Models of films' anneals and transistors' drift that were built on like calculations have missed their tests against measurements.", "cell": {"atoms": "In12 Ga48 Zn12 O102", "side_Å": 12.8, "film's_density_g/cm³": 5.53}, "site": "cell 8, site 73, an O that was chosen at random, apart from its cell's others", "charges": [{"charge": "+1", "start": {"hydrogen_is": "a hydroxyl", "hydrogen": [{"nearest_O_Å": 0.981, "next_O_Å": 1.96, "between_those_O_Å": 2.94, "nearest_O's_metals": "Ga at 1.84 Å (4 O), Zn at 2.05 Å (4 O)", "Bader_charge_e": 0.62}]}, "search": "16 relaxations at neighbouring places, 45 NEBs and 54 saddles", "hops": [{"hop": "the proton moves to another O", "saddles_on_the_way": 6, "H_moves_Å": [3.64], "film's_change": {"furthest_move": "Zn by 1.06 Å", "move_over_0.5_Å": "1 Zn and 2 O", "bonds_broken": "1 In–O and 1 Zn–O", "bonds_made": "2 In–O and 2 Ga–O"}, "saddle": {"its_unstable_mode_moves_most": "Zn", "hydrogen": [{"nearest_O_Å": 1.166, "next_O_Å": 1.25, "between_those_O_Å": 2.41, "nearest_O's_metals": "Ga at 1.84 Å (4 O), Ga at 1.92 Å (5 O), Zn at 2.46 Å (4 O)", "Bader_charge_e": 0.61}], "atoms_within_3.5_Å_of_the_moving_H_xyz": "H 0.00 0.00 0.00; O 0.27 0.74 0.86; O -0.18 -0.80 -0.94; Ga 1.20 -1.92 -0.45; Ga 1.99 1.27 0.48; In -1.37 0.72 -1.86; Zn -0.47 -1.27 2.08; O -2.28 1.13 0.04; Ga -1.02 2.14 1.08; O 1.21 -1.82 1.41; O 2.34 0.74 -1.30; O -0.80 3.18 -0.57; O 0.05 1.79 -2.83; O -2.25 -1.84 1.93", "imaginary_wavenumber_cm⁻¹": 361}, "end": {"hydrogen_is": "a hydroxyl", "hydrogen": [{"nearest_O_Å": 0.98, "next_O_Å": 1.82, "between_those_O_Å": 2.77, "nearest_O's_metals": "Ga at 1.84 Å (4 O), Ga at 1.94 Å (5 O)", "Bader_charge_e": 0.61}]}, "end_over_the_start_eV": {"r²SCAN": 1.05, "HSE06": 1.02, "DD-PBE0": 1.01, "HISS": 1.02, "HSE06, relaxed": 1.01}, "barrier_eV": {"r²SCAN": 1.21, "HSE06": 1.17, "DD-PBE0": 1.18, "HISS": 1.22, "HSE06, relaxed": 1.16}, "barrier's_range_across_methods": {"eV": 0.06, "percent_of_their_mean": 5}, "zero-point_change_eV": -0.09, "other_saddles_that_slow_it": [{"over_r²SCAN's_highest_eV": {"r²SCAN": -0.02, "HSE06": 0.05, "DD-PBE0": 0.06, "HISS": 0.09}, "imaginary_wavenumber_cm⁻¹": 78, "zero-point_change_eV": -0.02, "prefactor_THz": {"100 °C": 17.0, "250 °C": 16.0, "400 °C": 16.0}}, {"over_r²SCAN's_highest_eV": {"r²SCAN": -0.04, "HSE06": 0.01, "DD-PBE0": 0.02, "HISS": 0.05}, "imaginary_wavenumber_cm⁻¹": 276, "zero-point_change_eV": -0.03, "prefactor_THz": {"100 °C": 34.0, "250 °C": 32.0, "400 °C": 32.0}}], "rates": {"100 °C": {"prefactor_THz": 190.0, "log10_of_the_rate_per_second": {"r²SCAN": -2.9, "HSE06": -3.4, "DD-PBE0": -3.6, "HISS": -4.6, "HSE06, relaxed": -3.3}, "range_in_decades": 1.6, "H's_rate_over_D's": 1.2}, "250 °C": {"prefactor_THz": 84.0, "log10_of_the_rate_per_second": {"r²SCAN": 1.6, "HSE06": 1.3, "DD-PBE0": 1.1, "HISS": 0.5, "HSE06, relaxed": 1.4}, "range_in_decades": 1.1, "H's_rate_over_D's": 1.2}, "400 °C": {"prefactor_THz": 53.0, "log10_of_the_rate_per_second": {"r²SCAN": 4.1, "HSE06": 3.9, "DD-PBE0": 3.8, "HISS": 3.3, "HSE06, relaxed": 4.0}, "range_in_decades": 0.8, "H's_rate_over_D's": 1.2}}, "notes": ["Its rates, and H's over D's (in r²SCAN), count the other saddles given too, while the barrier and the prefactor beside them are those of r²SCAN's highest alone. A height over it is from single points at both saddles, as the search left them, with spin tested only at a narrow gap. Relaxed HSE06 takes HSE06's."]}, {"hop": "the proton moves to another O", "saddles_on_the_way": 5, "at_the_highest": "H turns on its O", "H_moves_Å": [5.58], "film's_change": {"furthest_move": "O by 0.82 Å", "move_over_0.5_Å": "2 O and 1 Ga", "bonds_broken": "1 In–O and 1 Ga–O", "bonds_made": "2 In–O and 2 Ga–O"}, "saddle": {"its_unstable_mode_moves_most": "H", "hydrogen": [{"nearest_O_Å": 0.966, "next_O_Å": 2.14, "between_those_O_Å": 2.85, "nearest_O's_metals": "Ga at 1.94 Å (5 O), Ga at 2.01 Å (5 O)", "Bader_charge_e": 0.56}], "atoms_within_3.5_Å_of_the_moving_H_xyz": "H 0.00 0.00 0.00; O -0.04 0.74 0.62; O -0.28 0.01 -2.12; Ga -1.89 0.55 1.16; O -1.93 -1.23 0.34; In 1.71 0.49 -1.54; Ga 1.52 1.86 1.22; Ga -0.64 -2.62 0.50; O 2.69 0.45 0.71; O 0.40 -2.12 1.88; O -2.48 1.37 -0.46; Ga -1.58 1.31 -2.10; O 0.02 -2.84 -1.21; O 2.43 -1.45 -1.35; Zn 2.10 -1.31 1.96; O 1.66 2.67 -0.55; Zn -1.08 -1.75 -2.44; O 1.05 1.43 2.92", "imaginary_wavenumber_cm⁻¹": 416}, "end": {"hydrogen_is": "a hydroxyl", "hydrogen": [{"nearest_O_Å": 0.97, "next_O_Å": 2.1, "between_those_O_Å": 2.65, "nearest_O's_metals": "Ga at 2.03 Å (5 O), Ga at 2.15 Å (5 O), In at 2.33 Å (5 O)", "Bader_charge_e": 0.56}]}, "end_over_the_start_eV": {"r²SCAN": 1.08, "HSE06": 1.13, "DD-PBE0": 1.15, "HISS": 1.29, "HSE06, relaxed": 1.12}, "barrier_eV": {"r²SCAN": 1.34, "HSE06": 1.37, "DD-PBE0": 1.38, "HISS": 1.47, "HSE06, relaxed": 1.37}, "barrier's_range_across_methods": {"eV": 0.13, "percent_of_their_mean": 10}, "zero-point_change_eV": -0.03, "other_saddles_that_slow_it": [{"over_r²SCAN's_highest_eV": {"r²SCAN": -0.02, "HSE06": -0.01, "DD-PBE0": 0.0, "HISS": 0.03}, "imaginary_wavenumber_cm⁻¹": 297, "zero-point_change_eV": -0.03, "prefactor_THz": {"100 °C": 35.0, "250 °C": 33.0, "400 °C": 32.0}}], "rates": {"100 °C": {"prefactor_THz": 76.0, "log10_of_the_rate_per_second": {"r²SCAN": -4.6, "HSE06": -5.0, "DD-PBE0": -5.3, "HISS": -6.8, "HSE06, relaxed": -5.0}, "range_in_decades": 2.2, "H's_rate_over_D's": 1.3}, "250 °C": {"prefactor_THz": 71.0, "log10_of_the_rate_per_second": {"r²SCAN": 0.6, "HSE06": 0.2, "DD-PBE0": 0.1, "HISS": -1.0, "HSE06, relaxed": 0.2}, "range_in_decades": 1.6, "H's_rate_over_D's": 1.2}, "400 °C": {"prefactor_THz": 71.0, "log10_of_the_rate_per_second": {"r²SCAN": 3.4, "HSE06": 3.2, "DD-PBE0": 3.0, "HISS": 2.2, "HSE06, relaxed": 3.2}, "range_in_decades": 1.2, "H's_rate_over_D's": 1.2}}, "notes": ["Its rates, and H's over D's (in r²SCAN), count the other saddle given too, while the barrier and the prefactor beside them are those of r²SCAN's highest alone. A height over it is from single points at both saddles, as the search left them, with spin tested only at a narrow gap. Relaxed HSE06 takes HSE06's."]}, {"hop": "the proton moves to another O", "saddles_on_the_way": 1, "H_moves_Å": [1.83], "film's_change": {"furthest_move": "Zn by 0.63 Å", "move_over_0.5_Å": "1 Zn", "bonds_made": "1 Zn–O"}, "saddle": {"its_unstable_mode_moves_most": "H", "hydrogen": [{"nearest_O_Å": 1.166, "next_O_Å": 1.35, "between_those_O_Å": 2.47, "nearest_O's_metals": "Ga at 1.87 Å (4 O), Ga at 1.95 Å (4 O)", "Bader_charge_e": 0.63}], "atoms_within_3.5_Å_of_the_moving_H_xyz": "H 0.00 0.00 0.00; O 1.13 0.27 -0.06; O -1.34 0.19 -0.06; Zn -0.68 1.83 0.71; Ga 1.31 0.30 -1.92; O -0.36 0.95 2.48; O -0.11 -2.72 0.08; Ga 2.66 0.77 1.05; Ga -2.85 -0.19 -0.98; O 0.34 2.97 -0.69; O 0.83 -1.38 -2.61; O -0.06 1.02 -2.91; O 1.79 -1.33 2.20; Ga 1.54 -2.64 0.92; Ga 0.21 -0.65 3.28", "imaginary_wavenumber_cm⁻¹": 980}, "end": {"hydrogen_is": "a hydroxyl", "hydrogen": [{"nearest_O_Å": 0.978, "next_O_Å": 2.16, "between_those_O_Å": 2.89, "nearest_O's_metals": "Ga at 1.91 Å (4 O), Ga at 1.94 Å (4 O)", "Bader_charge_e": 0.64}]}, "end_over_the_start_eV": {"r²SCAN": 1.29, "HSE06": 1.37, "DD-PBE0": 1.39, "HISS": 1.46, "HSE06, relaxed": 1.37}, "barrier_eV": {"r²SCAN": 1.48, "HSE06": 1.59, "DD-PBE0": 1.64, "HISS": 1.8, "HSE06, relaxed": 1.59}, "barrier's_range_across_methods": {"eV": 0.32, "percent_of_their_mean": 20}, "zero-point_change_eV": -0.16, "rates": {"100 °C": {"prefactor_THz": 920.0, "log10_of_the_rate_per_second": {"r²SCAN": -5.0, "HSE06": -6.5, "DD-PBE0": -7.2, "HISS": -9.3, "HSE06, relaxed": -6.5}, "range_in_decades": 4.3, "H's_rate_over_D's": 2.9}, "250 °C": {"prefactor_THz": 270.0, "log10_of_the_rate_per_second": {"r²SCAN": 0.2, "HSE06": -0.9, "DD-PBE0": -1.4, "HISS": -2.9, "HSE06, relaxed": -0.8}, "range_in_decades": 3.1, "H's_rate_over_D's": 2.3}, "400 °C": {"prefactor_THz": 150.0, "log10_of_the_rate_per_second": {"r²SCAN": 3.1, "HSE06": 2.3, "DD-PBE0": 1.9, "HISS": 0.7, "HSE06, relaxed": 2.3}, "range_in_decades": 2.4, "H's_rate_over_D's": 2.0}}}]}, {"charge": "−1", "start": {"hydrogen_is": "H on metal", "hydrogen": [{"nearest_O_Å": 2.497, "its_metals": "Ga at 1.54 Å (3 O)", "Bader_charge_e": -0.4}]}, "search": "41 relaxations at neighbouring places, 19 NEBs and 26 saddles", "ionising": "It can give electrons to the conduction band, as it becomes a hydroxyl. In r²SCAN the lowest such way found has its top 2.17 eV over the start. That is only an upper bound, and has no rate, since the band lies well over its true edge at this k-point.", "hops": [{"hop": "from H on metal to a hydroxyl", "saddles_on_the_way": 1, "H_moves_Å": [2.44], "film's_change": {"furthest_move": "Ga by 0.38 Å"}, "saddle": {"its_unstable_mode_moves_most": "H", "hydrogen": [{"nearest_O_Å": 1.233, "next_O_Å": 2.52, "between_those_O_Å": 3.15, "nearest_O's_metals": "Ga at 1.91 Å (4 O), Ga at 1.93 Å (4 O), In at 2.40 Å (6 O)", "Bader_charge_e": 0.17}], "atoms_within_3.5_Å_of_the_moving_H_xyz": "H 0.00 0.00 0.00; O -0.81 -0.25 -0.89; Ga 1.16 0.95 0.83; Ga -1.92 -0.97 0.48; In 1.20 0.01 -2.18; O 1.76 1.56 -0.89; O -2.10 0.40 1.66; O -1.01 -2.42 1.16; Ga -1.77 0.95 -2.07; O 0.27 2.53 1.56; Ga 2.47 -2.18 0.20; O 2.75 -1.29 -1.54; O -2.48 2.15 -0.94; Zn -0.92 1.37 3.03; O 1.16 -3.18 -0.77", "imaginary_wavenumber_cm⁻¹": 1004}, "end": {"hydrogen_is": "a hydroxyl", "hydrogen": [{"nearest_O_Å": 0.976, "next_O_Å": 2.39, "between_those_O_Å": 2.79, "nearest_O's_metals": "Ga at 1.96 Å (4 O), Ga at 2.05 Å (5 O), In at 2.41 Å (6 O)", "Bader_charge_e": 0.57}], "trapped_electrons": {"of_the_highest_filled_level": "Ga with 3 O has 37% (and gains 1.02 e)"}}, "end_over_the_start_eV": {"r²SCAN": 1.24, "HSE06": 1.28, "DD-PBE0": 1.37, "HISS": 1.63, "HSE06, relaxed": 1.27}, "barrier_eV": {"r²SCAN": 1.43, "HSE06": 1.49, "DD-PBE0": 1.56, "HISS": 1.74, "HSE06, relaxed": 1.48}, "barrier's_range_across_methods": {"eV": 0.31, "percent_of_their_mean": 20}, "zero-point_change_eV": -0.09, "rates": {"100 °C": {"prefactor_THz": 520.0, "log10_of_the_rate_per_second": {"r²SCAN": -4.6, "HSE06": -5.4, "DD-PBE0": -6.3, "HISS": -8.8, "HSE06, relaxed": -5.3}, "range_in_decades": 4.2, "H's_rate_over_D's": 2.6}, "250 °C": {"prefactor_THz": 240.0, "log10_of_the_rate_per_second": {"r²SCAN": 0.6, "HSE06": 0.0, "DD-PBE0": -0.6, "HISS": -2.4, "HSE06, relaxed": 0.1}, "range_in_decades": 3.0, "H's_rate_over_D's": 2.0}, "400 °C": {"prefactor_THz": 170.0, "log10_of_the_rate_per_second": {"r²SCAN": 3.5, "HSE06": 3.1, "DD-PBE0": 2.6, "HISS": 1.2, "HSE06, relaxed": 3.1}, "range_in_decades": 2.3, "H's_rate_over_D's": 1.7}}, "notes": ["At the end, in r²SCAN, the highest filled level lies over the conduction edge or within 0.3 eV of it, so in a larger cell the band may take its electrons."]}, {"hop": "H moves among the metals", "saddles_on_the_way": 3, "H_moves_Å": [3.99], "film's_change": {"furthest_move": "Ga by 1.40 Å", "move_over_0.5_Å": "2 Ga and 2 O", "bonds_broken": "1 In–O and 2 Ga–O", "bonds_made": "3 Ga–O"}, "saddle": {"its_unstable_mode_moves_most": "H", "hydrogen": [{"nearest_O_Å": 2.351, "its_metals": "Zn at 1.68 Å (3 O), In at 2.12 Å (5 O)", "Bader_charge_e": -0.4}], "atoms_within_3.5_Å_of_the_moving_H_xyz": "H 0.00 0.00 0.00; Zn 0.19 -0.86 1.44; In -2.12 0.07 -0.02; O -1.32 -1.89 0.43; O 1.81 1.57 0.25; O -1.05 1.64 1.42; O 0.41 -1.55 -2.26; Ga 0.19 2.73 0.48; Ga -0.61 -2.60 -1.09; O -2.34 2.03 -0.97; Ga 3.15 0.69 -0.58; O 0.38 2.99 -1.41; O 1.75 0.56 2.85; O 1.59 -2.12 2.19; O -0.56 -1.03 3.24", "imaginary_wavenumber_cm⁻¹": 59}, "end": {"hydrogen_is": "H on metal", "hydrogen": [{"nearest_O_Å": 2.391, "its_metals": "Ga at 1.67 Å (5 O), In at 2.26 Å (5 O)", "Bader_charge_e": -0.47}]}, "end_over_the_start_eV": {"r²SCAN": 0.75, "HSE06": 0.64, "DD-PBE0": 0.61, "HISS": 0.57, "HSE06, relaxed": 0.64}, "barrier_eV": {"r²SCAN": 1.58, "HSE06": 1.51, "DD-PBE0": 1.5, "HISS": 1.52, "HSE06, relaxed": 1.52}, "barrier's_range_across_methods": {"eV": 0.08, "percent_of_their_mean": 5}, "zero-point_change_eV": 0.02, "rates": {"100 °C": {"prefactor_THz": 1.1, "log10_of_the_rate_per_second": {"r²SCAN": -9.3, "HSE06": -8.3, "DD-PBE0": -8.2, "HISS": -8.5, "HSE06, relaxed": -8.5}, "range_in_decades": 1.1, "H's_rate_over_D's": 1.4}, "250 °C": {"prefactor_THz": 1.0, "log10_of_the_rate_per_second": {"r²SCAN": -3.2, "HSE06": -2.5, "DD-PBE0": -2.4, "HISS": -2.6, "HSE06, relaxed": -2.6}, "range_in_decades": 0.8, "H's_rate_over_D's": 1.3}, "400 °C": {"prefactor_THz": 0.99, "log10_of_the_rate_per_second": {"r²SCAN": 0.2, "HSE06": 0.7, "DD-PBE0": 0.8, "HISS": 0.6, "HSE06, relaxed": 0.6}, "range_in_decades": 0.6, "H's_rate_over_D's": 1.2}}}]}], "note_on_the_runs": "A run of rough relaxations has up to four, with the time of all and the steps of the longest.", "run_times": ["rough r²SCAN relaxations of a search, in our DFT code, 16 runs (175 atoms): 91 to 404 s each on 8 vCPUs (AMD EPYC).", "rough r²SCAN bands, with their saddles and descents, in our DFT code, 64 runs (175 atoms): 105 to 3,640 s each on 8 vCPUs (AMD EPYC, Intel Xeon).", "rough r²SCAN relaxations of a search, in our DFT code (175 atoms): 295 s on 4 vCPUs (AMD EPYC).", "r²SCAN saddle search and single point, in our DFT code, 6 runs (175 atoms): 207 to 1,115 s each on 8 vCPUs (AMD EPYC, Intel Xeon).", "single points in HSE06, DD-PBE0, HISS, with the search for lower states, in our DFT code, 7 runs (175 atoms): 41 to 69 s each on one H100.", "HSE06 saddle search and single point, in our DFT code, 3 runs (175 atoms): 35 to 52 s each on one H100.", "r²SCAN relaxation and single point, in our DFT code, 5 runs (175 atoms): 178 to 328 s each on 8 vCPUs (AMD EPYC, Intel Xeon).", "HSE06 relaxation and single point, in our DFT code, 2 runs (175 atoms): 551 to 1,380 s each on 16 vCPUs (Intel Xeon).", "the whole cell's rough r²SCAN force constants, by finite differences, in our DFT code, 10 runs (175 atoms): 189 to 261 s each on one H100.", "single points in HSE06, DD-PBE0, HISS, with the search for lower states, in our DFT code, 3 runs (175 atoms): 856 to 1,239 s each on 16 vCPUs (AMD EPYC, Intel Xeon).", "HSE06 relaxation and single point, in our DFT code, 3 runs (175 atoms): 30 to 40 s each on one H100.", "HSE06 saddle search and single point, in our DFT code, 2 runs (175 atoms): 1,937 to 3,922 s each on 16 vCPUs (Intel Xeon).", "single points in r²SCAN, HSE06, DD-PBE0, HISS, with the search for lower states, in our DFT code, 5 runs (175 atoms): 43 to 79 s each on one H100."]}